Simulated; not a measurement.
{"formula": "CH3CoNa3O7P2", "space_group": "P2_1/m", "property": "orbital make-up of the electronic states", "method": {"name": "r²SCAN+rVV10, with Löwdin's projections of the states", "program": "our DFT code", "known_error": "In our tests on 61 crystals, our DFT code and VASP agreed within 0.05 eV on a centre and 1 point on a share nine times in ten, but another choice of orbitals often changes a share by 10 to 60% of itself, and typically moves a centre by 0.1 eV, or by 0.3 for an early metal's d and 0.7 for a metal's p."}, "notes": ["Our DFT code projects the states on free atoms' orbitals, made orthogonal by Löwdin's method, and our own script averages over energy, so counts and shares are approximate.", "A shell's centre is the mean energy of the middle 80% of its filled states, over all its element's atoms, and its marks are the means around their 10% and 90% points. Its count includes its share of the bonds, so a formally empty shell has one too.", "What a shell has below the lowest energy that is counted, as in the 2s bands of N, O and F, is left out, so its count can be short.", "Energies are from the valence-band top, and states are counted down to −12 eV. A shell may have gaps between its marks, so its centre is a mean and needn't be a level. Weight in a distant band can pull a mark far out, and the centre too.", "The shares of the highest filled and the lowest empty state are means over any states that are degenerate with them. Those within 0.3 eV can differ, since a flatter band nearby can outweigh that state.", "The rest of the states lies in shells that aren't named, such as most elements' outer s, or in no orbital, as between the atoms. Most metals' empty p shells aren't projected on, so their neighbours' counts and shares take in part of that weight.", "The remaining notes are on the crystal's structure and ground state.", "Without a U, the gap in r²SCAN+rVV10 of a compound with moments on an open d shell can be several times too narrow.", "r²SCAN+rVV10 can choose the wrong magnetic order, or give one to a crystal that really has none."], "structure": {"cell": {"a": 7.588, "b": 7.291, "c": 7.862, "beta": 117.97}, "sites": [["Na", "2e", 0.382, 0.25, 0.2731], ["Na", "4f", 0.2005, 0.002, 0.4731], ["Co", "2a", 0, 0, 0], ["H", "2e", 0.121, 0.25, 0.8796], ["H", "4f", 0.4738, 0.13, 0.9545], ["C", "2e", 0.5645, 0.25, 0.9637], ["P", "2e", 0.6032, 0.25, 0.7536], ["P", "2e", 0.7851, 0.25, 0.1979], ["O", "2e", 0.1035, 0.25, -0.0066], ["O", "2e", 0.3977, 0.25, 0.5763], ["O", "2e", 0.7068, 0.25, 0.3456], ["O", "4f", 0.095, 0.5748, 0.7827], ["O", "4f", 0.2826, 0.5733, 0.2381]], "relaxed_in": "r²SCAN+rVV10", "starting_structure": "a measured one from the Crystallography Open Database"}, "values": {"filled_shells": {"Co 3d": {"electrons_per_atom": 7.2, "centre_eV": -1.84, "lower_mark_eV": -5.1, "upper_mark_eV": -0.1}, "H 1s": {"electrons_per_atom": 0.5, "centre_eV": -6.95, "lower_mark_eV": -8.7, "upper_mark_eV": -4.2}, "C 2p": {"electrons_per_atom": 3.6, "centre_eV": -6.29, "lower_mark_eV": -9.2, "upper_mark_eV": -3.1}, "P 3p": {"electrons_per_atom": 1.2, "centre_eV": -6.97, "lower_mark_eV": -8.1, "upper_mark_eV": -5.1}, "O 2p": {"electrons_per_atom": 5.1, "centre_eV": -4.68, "lower_mark_eV": -7.7, "upper_mark_eV": -2.7}}, "shares_within_0.3_eV_of_the_valence_band_top_percent": {"Co 3d": 92, "O 2p": 7, "the rest": 1}, "shares_within_0.3_eV_of_the_conduction_band_bottom_percent": {"Co 3d": 92, "O 2p": 6, "the rest": 1}, "shares_of_the_highest_filled_state_percent": {"Co 3d": 91, "O 2p": 6, "H 1s": 1, "the rest": 2}, "shares_of_the_lowest_empty_state_percent": {"Co 3d": 93, "O 2p": 5, "the rest": 1}}, "ground_state": {"method": "r²SCAN+rVV10", "program": "our DFT code", "energy_above_hull_meV_per_atom": 74, "magnetic_order": "antiferromagnetic"}, "run_times": {"this_property": ["Our DFT code, r²SCAN+rVV10 single point with density of states (34 atoms, 4×4×4 k-mesh, 576-point k-mesh for the density of states, spin-polarised): 8.6 min on 16 vCPUs (AMD EPYC)."]}}